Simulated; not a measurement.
{"material": "amorphous SiO₂", "defect": "interstitial Ag", "method": "These results are calculated by density functional theory, in the hybrid HSE06 unless a key names another functional. The film is modelled by 6 periodic cells, with no surface, which were chosen from 12 for a low energy, a wide gap and few dangling bonds. First the learned potential PET-MAD-S 1.6 quenched them from the melt at about 80 K/ps, with springs to keep hot anions from pairing. r²SCAN then aged each by keeping whichever of over 100 local disturbances lowered it, and r²SCAN+rVV10 relaxed it to zero stress. Plain r²SCAN then relaxed its atoms once more. Each site is a random hollow of a cell. The film only relaxes about the defect, and isn't melted or annealed with it, so an impurity that was there during growth may be bonded otherwise. The search can move the defect by a bond or more, and to another place at each charge. Our plane-wave PAW DFT code relaxed each charge at fixed volume and spin, first in r²SCAN (500 eV) from distorted starts and from the neighbouring charges' structures, and then in HSE06 (450 eV) from the best of those, at the k-point (¼, ¼, ¼), with Γ too for the band edges. Spin–orbit coupling and zero-point motion are left out. Charged cells have Kumagai and Oba's correction, and vertical levels that of Gake et al., both in our own code, with the film's dielectric constants from perturbation theory in r²SCAN, at Γ in one to three of its cells.", "known_error": "In our tests, mostly on vacancies, H and main-group guests in oxides and nitrides, a site's thermodynamic level in HSE06 moved by 0.05 eV in VASP at the same structures (root mean square), by 0.2 in a cell four times as large, and by 0.2 with 60% more starts, which moved a mean of six sites by 0.1. Most hardly moved, and a few by 1 eV or more. Those starts moved HSE06's vertical levels by 0.4 eV, and formation energies in both HSE06 and r²SCAN by 0.2, apart from two sites in Si₃N₄. Where we compared them, HSE06's gaps of such cells lay from about 1.5 eV under measured ones (SiO₂ and AlN) to about 1 over (Nb₂O₅), so whether a level near an edge is in a real film's gap isn't settled.", "check_against_measurements": "In HSE06, eleven vertical levels in amorphous oxides were 0.9 eV from measured absorption, photoemission and detrapping energies (root mean square), which misses our bar of 0.6, though an absorption also has the attraction that these leave out. The error in a change was 1.2 eV, against 2.1 for predicting none. HSE06's thermodynamic levels in two silicate glasses failed against redox potentials in melts: under 80% of pairs were in order, and changes were worse than predicting none. A melt compensates each charge and these cells don't, and the errors follow the defect's charge, by about 1 eV for each unit.", "warnings": ["Some of these results are doubtful; see the notes after them."], "definitions": "A level is the Fermi level at which two relaxed charges are equal in energy, whatever barrier lies between them. A vertical level keeps the atoms of its first charge, and has no attraction between electron and hole. Each method's edges are its own highest filled and lowest empty levels of the same cell with nothing added. They can be tail states, and they and the film's own traps can lie on the miscoordinated atoms that a fast quench leaves. U is the level at which a charge gains an electron less that at which it loses one. It is given only at sites where every carrier is on or beside the defect, and the spin on the Ag changes in both steps with no bond between anions made or broken, so its mean needn't be the difference of the mean levels. A carrier counts as spread if under about half of it lies in a sphere of 15 atoms' volume. So small a cell can't hold a shallow, hydrogen-like state. A state with no unpaired electron is spin-restricted. Each method has its own state of each charge, which is the lowest that it found, except that one with a spread carrier has to be 0.7 eV lower to count, and one with a carrier trapped elsewhere 0.5 eV. Charges that weren't tried can be lower, as the film itself can trap further carriers. A bond is any contact within 0.45 Å of the covalent radii's sum that no third atom bridges at over 80°. Formation energies have the Fermi level at the method's own valence edge, and exchange atoms with fcc Ag. They leave out what the glass itself gained, where undoing the defect shows a gain. If the Ag held all the change, its formal valence would be the charge.", "charges_tried": ["+2", "+1", "0", "−1"], "charges_left_out_as_too_large_for_the_cell": ["+3"], "sites": 6, "levels": [{"charges": "+2/+1", "above_valence_edge_in_hse06_ev": {"mean": -0.72, "standard_deviation": 0.13, "sites": 6}, "below_conduction_edge_in_hse06_ev": {"mean": 8.21, "standard_deviation": 0.15, "sites": 6}, "above_valence_edge_by_site_in_hse06_ev": [-0.73, -0.9, -0.81, -0.51, -0.72, -0.64], "above_valence_edge_where_all_carriers_are_on_or_beside_the_defect_in_hse06_ev": {"mean": -0.79, "standard_deviation": 0.08, "sites": 4}, "above_valence_edge_in_r2scan_ev": {"mean": -0.85, "standard_deviation": 0.17, "sites": 2}, "notes_on_hse06": ["At all 6 sites it lies below the valence edge, so charge +2 is at best metastable.", "At 2 of the 6 sites a carrier lies mainly on the film's atoms beyond the defect's first neighbours at charge +2, in a trap that the film has anyway or that the defect made."]}, {"charges": "+1/0", "above_valence_edge_in_hse06_ev": {"mean": 4.92, "standard_deviation": 0.22, "sites": 6}, "below_conduction_edge_in_hse06_ev": {"mean": 2.57, "standard_deviation": 0.24, "sites": 6}, "above_valence_edge_by_site_in_hse06_ev": [4.82, 5.01, 4.99, 4.62, 5.27, 4.8], "above_valence_edge_in_r2scan_ev": {"mean": 4.07, "standard_deviation": 0.14, "sites": 6}}, {"charges": "0/−1", "above_valence_edge_in_hse06_ev": {"mean": 6.39, "standard_deviation": 0.27, "sites": 6}, "below_conduction_edge_in_hse06_ev": {"mean": 1.11, "standard_deviation": 0.24, "sites": 6}, "above_valence_edge_by_site_in_hse06_ev": [6.86, 6.2, 6.34, 6.24, 6.16, 6.52], "above_valence_edge_in_r2scan_ev": {"mean": 5.32, "standard_deviation": 0.26, "sites": 6}}], "vertical_levels": [{"from_charge": "+2", "to_charge": "+1", "above_valence_edge_in_hse06_ev": {"mean": 0.43, "standard_deviation": 0.19, "sites": 4}, "below_conduction_edge_in_hse06_ev": {"mean": 7.07, "standard_deviation": 0.2, "sites": 4}, "above_valence_edge_by_site_in_hse06_ev": [0.52, 0.17, 0.44, null, 0.6, null], "notes_on_hse06": ["At 2 of the 6 sites there is no value, as a carrier lay away from the defect, the orbital nearest the gap wasn't the defect's, the changed state wasn't found on it, or a calculation failed. The mean leaves such sites out."]}, {"from_charge": "+1", "to_charge": "0", "above_valence_edge_in_hse06_ev": {"mean": 6.24, "standard_deviation": 0.22, "sites": 6}, "below_conduction_edge_in_hse06_ev": {"mean": 1.25, "standard_deviation": 0.22, "sites": 6}, "above_valence_edge_by_site_in_hse06_ev": [6.14, 6.66, 6.19, 6.01, 6.28, 6.18]}, {"from_charge": "0", "to_charge": "+1", "above_valence_edge_in_hse06_ev": {"mean": 3.75, "standard_deviation": 0.47, "sites": 6}, "below_conduction_edge_in_hse06_ev": {"mean": 3.75, "standard_deviation": 0.47, "sites": 6}, "above_valence_edge_by_site_in_hse06_ev": [3.76, 4.1, 3.92, 3.07, 4.3, 3.32]}, {"from_charge": "0", "to_charge": "−1", "above_valence_edge_in_hse06_ev": {"mean": 7.43, "standard_deviation": 0.14, "sites": 6}, "below_conduction_edge_in_hse06_ev": {"mean": 0.06, "standard_deviation": 0.15, "sites": 6}, "above_valence_edge_by_site_in_hse06_ev": [7.44, 7.51, 7.47, 7.21, 7.61, 7.32], "notes_on_hse06": ["At 2 of the 6 sites it lies within the conduction band."]}, {"from_charge": "−1", "to_charge": "0", "above_valence_edge_in_hse06_ev": {"mean": 4.64, "standard_deviation": 0.77, "sites": 6}, "below_conduction_edge_in_hse06_ev": {"mean": 2.86, "standard_deviation": 0.73, "sites": 6}, "above_valence_edge_by_site_in_hse06_ev": [6.16, 4.38, 4.54, 4.01, 4.38, 4.35]}], "u_by_charge_in_hse06_ev": {"+1": {"mean": 5.81, "standard_deviation": 0.19, "sites": 4}, "0": {"mean": 1.47, "standard_deviation": 0.41, "sites": 6}}, "states_in_hse06": [{"charge": "+2", "sites_by_where_its_carriers_lie": {"on or beside the defect": 4, "some trapped elsewhere in the film": 2}, "sites_where_it_is_the_lowest_of_the_charges_tried_somewhere_in_the_gap": 0, "sites_by_unpaired_electrons": {"1": 6}, "sites_by_element_with_most_spin": {"Ag": 4, "O": 2}, "sites_where_a_start_failed_so_that_the_lowest_state_may_be_missed": 1, "the_guests_spin_and_bonds_are_of": "the 4 of these sites with no carrier elsewhere", "spin_on_the_added_Ag_where_the_state_has_unpaired_electrons": {"mean": 0.51, "standard_deviation": 0.01, "sites": 4}, "bonds_of_the_added_Ag": {"O": {"mean_number": 3.8, "mean_length_angstrom": 2.28}}, "formation_energy_in_r2scan_ev": {"mean": -0.47, "standard_deviation": 0.08, "sites": 2}}, {"charge": "+1", "sites_by_where_its_carriers_lie": {"on or beside the defect": 6}, "sites_where_it_is_the_lowest_of_the_charges_tried_somewhere_in_the_gap": 6, "sites_by_unpaired_electrons": {"0": 6}, "bonds_of_the_added_Ag": {"O": {"mean_number": 2.0, "mean_length_angstrom": 2.45}}, "formation_energy_in_r2scan_ev": {"mean": -1.33, "standard_deviation": 0.05, "sites": 6}}, {"charge": "0", "sites_by_where_its_carriers_lie": {"on or beside the defect": 6}, "sites_where_it_is_the_lowest_of_the_charges_tried_somewhere_in_the_gap": 6, "sites_by_unpaired_electrons": {"1": 6}, "sites_by_element_with_most_spin": {"Ag": 6}, "spin_on_the_added_Ag_where_the_state_has_unpaired_electrons": {"mean": 0.68, "standard_deviation": 0.08, "sites": 6}, "formation_energy_in_r2scan_ev": {"mean": 2.75, "standard_deviation": 0.13, "sites": 6}}, {"charge": "−1", "sites_by_where_its_carriers_lie": {"on or beside the defect": 6}, "sites_where_it_is_the_lowest_of_the_charges_tried_somewhere_in_the_gap": 6, "sites_by_unpaired_electrons": {"0": 6}, "bonds_of_the_added_Ag": {"Si": {"mean_number": 0.8, "mean_length_angstrom": 2.46}}, "formation_energy_in_r2scan_ev": {"mean": 8.07, "standard_deviation": 0.25, "sites": 6}}], "film": {"cells": 6, "atoms_in_a_cell": {"O": 72, "Si": 36}, "atoms_of_all_its_cells_by_number_of_bonds_in_r2scan": {"O": {"2": 432}, "Si": {"4": 216}}, "density_in_r2scan_rvv10_g_per_cm3": 2.26, "static_dielectric_constant_in_r2scan": 3.8, "electronic_dielectric_constant_in_r2scan": 2.14, "gap_in_hse06_ev": 7.49, "gap_in_r2scan_ev": 6.37, "cells_found_to_trap_one_hole_stably_with_nothing_added_in_hse06": "2 of 6", "cells_found_to_trap_one_electron_stably_with_nothing_added_in_hse06": "1 of 6"}, "notes_on_the_results": {"warnings": ["HSE06 often shares a hole between two O in silica, as at five of our six sites of Al there, where spin resonance finds it on one."]}, "run_times": ["a batch of r²SCAN relaxations in our DFT code, 138 runs (108 to 109 atoms): 13 to 807 s each on 16 vCPUs (AMD EPYC, Intel Xeon).", "a batch of r²SCAN single points in our DFT code, 6 runs (108 atoms): 9 to 12 s each on 16 vCPUs (AMD EPYC).", "a batch of HSE06 relaxations in our DFT code, 41 runs (108 to 109 atoms): 33 to 7,918 s each on 16 vCPUs (AMD EPYC).", "a batch of HSE06 single points in our DFT code, 12 runs (108 to 109 atoms): 28 to 768 s each on 16 vCPUs (AMD EPYC)."]}